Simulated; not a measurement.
{"formula": "V5WMo6", "space_group": "Immm", "property": "electric field gradients and quadrupole couplings", "method": {"name": "r²SCAN", "program": "dft", "known_error": "In our tests on 74 crystals, 83 quadrupole couplings of various elements lay typically 10% from the measured ones, and within 25% four times in five, though small ones can be far off."}, "notes": ["Spin–orbit coupling is left out, which can move the gradients at and beside W. In our tests it moved some heavy elements' by next to nothing, and Bi's in Bi₂Se₃ by over half."], "caution": "Some of these results are doubtful; see the notes after them.", "values": {"sites": null}, "structure": {"cell": {"a": 4.356, "b": 6.145, "c": 13.051}, "sites": [["V", "2a", 0, 0, 0], ["V", "4i", 0, 0, 0.3327], ["V", "4j", 0.5, 0, 0.1669], ["W", "2d", 0.5, 0, 0.5], ["Mo", "4h", 0, 0.2533, 0.5], ["Mo", "8l", 0, 0.2483, 0.1679]], "relaxed_in": "r²SCAN", "starting_structure": "a calculated one from the Alexandria database"}, "ground_state": {"method": "r²SCAN", "program": "dft", "energy_above_hull_meV_per_atom": 3, "magnetic_order": "none"}, "notes_on_the_results": {"notes": ["The gradients are for atoms at rest. Vzz is the tensor's principal value of largest size, in 10²¹ V/m², and η its asymmetry. C_Q is the size of eQVzz/h, for ⁵¹V, which has spin 7/2 and Q = −52 mb (Stone, IAEA, INDC(NDS)-0833, 2021). A site's number counts its element's sites in the structure's order. None is given as a value, since a gradient at V didn't settle.", "The gradient at V1 didn't settle, since its Vzz of about −0.14 changes by 0.12 on a coarser mesh of k-points.", "The gradient at V2 didn't settle, since its Vzz of about +0.11 changes by 0.11 on a coarser mesh of k-points.", "The gradient at V3 didn't settle, since its Vzz of about +0.06 changes by 0.12 on a coarser mesh of k-points.", "Vzz at other sites: W +0.82 (with η = 0.92, so of unsure sign), Mo1 +0.90 (with η = 0.90, so of unsure sign), Mo2 −0.74. Vzz at W is unsure, since it changes much with the k-points.", "At another element's site that isn't called unsure, a coarser mesh of k-points may change the gradient by up to a quarter, or by 0.04 × 10²¹ V/m² where it is small."]}, "run_times": {"this_property": ["r²SCAN single point with electric field gradients (12 atoms, 1,125 k-points): 22 s on 16 vCPUs (Intel Xeon).", "r²SCAN single point with electric field gradients (12 atoms, 480 k-points): 30 s on 4 vCPUs (AMD EPYC).", "Together these used 7.9 vCPU-minutes."]}}